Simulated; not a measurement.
{"formula": "AcCr(PO4)2", "space_group": "P-3", "property": "Bader charges", "method": {"name": "r²SCAN+U (U = 1 eV on Cr), with Bader's analysis of the density", "program": "our DFT code", "known_error": "In our tests on over 100 crystals, our DFT code's and VASP's mean charges of an element differed by 0.01 e in the median, and by about 0.3 e at most, in perchlorates, where our DFT code's match a calculation with all the electrons."}, "notes": ["Sites are numbered by element in the order of the structure's list, and are given only where an element's atoms differ by 0.05 e or more.", "A Bader charge is not an oxidation state: in a salt it's usually smaller, and in an alloy it also counts how the atoms share the space.", "Our own script averages the atoms' charges, and gives any maximum of the density on a bond between two like atoms of a non-metal or metalloid to those atoms.", "The values leave out spin–orbit coupling.", "The remaining notes are on the crystal's structure and ground state.", "In our tests on oxides, the gap in r²SCAN with a U missed measured ones by 0.5 eV on average, and was about as often too wide as too narrow.", "r²SCAN+U can choose the wrong magnetic order, or give one to a crystal that really has none."], "caution": "The crystal's structure or ground state is in some doubt; see the notes after the results.", "structure": {"cell": {"a": 4.909, "c": 7.107}, "sites": [["Cr", "1a", 0, 0, 0], ["Ac", "1b", 0, 0, 0.5], ["P", "2d", "1/3", "2/3", 0.2375], ["O", "2d", "1/3", "2/3", 0.4545], ["O", "6g", 0.0735, 0.3391, 0.1759]], "relaxed_in": "r²SCAN+U (U = 1 eV on Cr)", "starting_structure": "a calculated one from the Alexandria database"}, "values": {"mean_charges_e": {"Cr": 2.0, "Ac": 2.42, "P": 3.88, "O": -1.52}, "charges_of_unlike_sites_e": {"O1": -1.56, "O2": -1.51}, "mean_basin_volumes_Å3": {"Cr": 7.6, "Ac": 20.9, "P": 2.8, "O": 14.3}}, "ground_state": {"method": "r²SCAN+U", "program": "our DFT code", "energy_above_hull_meV_per_atom": 0, "magnetic_order": "ferromagnetic", "kind_of_order_is_decided_in_this_method": false}, "notes_on_the_results": {"notes": ["The remaining notes are on the crystal's structure and ground state.", "The magnetic order is undecided, since the lowest states are too close to rank with confidence.", "The gap depends on the order: in r²SCAN+U and on the same k-points, another state, with opposed spins and no net moment, has a gap that is 0.12 eV wider."]}, "run_times": {"this_property": ["Our DFT code, r²SCAN+U single point with Bader charges (12 atoms, 288 k-points, spin-polarised): 20 s on 16 vCPUs (Intel Xeon)."]}}